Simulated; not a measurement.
{"formula": "La2InBi5", "space_group": "Cmmm", "property": "orbital make-up of the electronic states", "method": {"name": "r²SCAN+rVV10, with Löwdin's projections of the states", "program": "our DFT code", "known_error": "In our tests on 61 crystals, our DFT code and VASP agreed within 0.05 eV on a centre and 1 point on a share nine times in ten, but another choice of orbitals often changes a share by 10 to 60% of itself, and typically moves a centre by 0.1 eV, or by 0.3 for an early metal's d and 0.7 for a metal's p."}, "notes": ["Our DFT code projects the states on free atoms' orbitals, made orthogonal by Löwdin's method, and our own script averages over energy, so counts and shares are approximate.", "A shell's centre is the mean energy of the middle 80% of its filled states, over all its element's atoms, and its marks are the means around their 10% and 90% points. Its count includes its share of the bonds, so a formally empty shell has one too.", "Energies are from the Fermi level, and states are counted down to −12 eV, or −17 for La 5d, In 5s, In 5p, Bi 6s and Bi 6p. A shell may have gaps between its marks, so its centre is a mean and needn't be a level. Weight in a distant band can pull a mark far out, and the centre too.", "Densities of states are of both spins, and are converged to about 5%, except beside narrow peaks and in dips. Those at the Fermi level are averaged over about 0.1 eV, so beside a steep edge they take in its tail.", "The rest of the states lies in shells that aren't named, such as most elements' outer s, or in no orbital, as between the atoms. Most metals' empty p shells aren't projected on, so their neighbours' counts and shares take in part of that weight.", "The d shell of La is wide enough to take in part of the neighbours' states, so its weight in the filled states and at the Fermi level can be too high.", "The f shell of La is empty in the free atom, so its count is mixed in from other states, and its weight in the filled states and at the Fermi level depends much on the projection.", "These states are calculated without spin–orbit coupling, which would split Bi 6p and In 5p."], "values": {"filled_shells": {"La 5d": {"electrons_per_atom": 2.1, "centre_eV": null, "lower_mark_eV": null, "upper_mark_eV": -0.5}, "La 4f": {"electrons_per_atom": 0.2, "centre_eV": -1.11, "lower_mark_eV": -4.0, "upper_mark_eV": -0.1}, "In 5s": {"electrons_per_atom": 1.4, "centre_eV": -5.03, "lower_mark_eV": -7.1, "upper_mark_eV": -1.1}, "In 5p": {"electrons_per_atom": 1.8, "centre_eV": null, "lower_mark_eV": null, "upper_mark_eV": -0.5}, "Bi 6s": {"electrons_per_atom": 1.8, "centre_eV": -10.94, "lower_mark_eV": -12.2, "upper_mark_eV": -6.7}, "Bi 6p": {"electrons_per_atom": 3.2, "centre_eV": -2.68, "lower_mark_eV": -5.3, "upper_mark_eV": -0.6}}, "states_at_the_fermi_level_per_eV_per_atom": 0.53, "mean_states_per_eV_per_atom_in_ranges_from_the_fermi_level": {"−1.5 to 0 eV": 0.54, "−0.3 to 0 eV": 0.56, "0 to 0.3 eV": 0.55, "0 to 1.5 eV": 0.54}, "shares_at_the_fermi_level_percent": {"Bi 6p": 53, "La 5d": 19, "In 5p": 9, "La 4f": 8, "Bi 6s": 4, "In 5s": 3, "the rest": 3}, "states_at_the_fermi_level_per_eV_per_atom_of_its_element": {"La 5d": 0.4, "La 4f": 0.18, "In 5s": 0.15, "In 5p": 0.39, "Bi 6s": 0.031, "Bi 6p": 0.45}}, "structure": {"cell": {"a": 9.379, "b": 10.167, "c": 5.068}, "sites": [["La", "4i", 0, 0.2339, 0], ["In", "2c", 0.5, 0, 0.5], ["Bi", "2d", 0, 0, 0.5], ["Bi", "4f", 0.25, 0.25, 0.5], ["Bi", "4g", 0.2694, 0, 0]], "relaxed_in": "r²SCAN+rVV10", "starting_structure": "a calculated one from the Alexandria database"}, "ground_state": {"method": "r²SCAN+rVV10", "program": "our DFT code", "energy_above_hull_meV_per_atom": 43, "magnetic_order": "none"}, "notes_on_the_results": {"notes": ["Part of La 5d lies far down, among the s bands, which pull its lower mark down to −9.3 eV, and can pull its centre too, which comes out at −2.82 eV, so neither is given as a value.", "Part of In 5p lies far down, among the s bands, which pull its lower mark down to −11.2 eV, and can pull its centre too, which comes out at −3.30 eV, so neither is given as a value.", "Within 1.5 eV of the Fermi level the density of states, per eV and atom and averaged over about 0.1 eV, is highest (0.77) at the upper end of that range. Within 1.5 eV of the Fermi level it is lowest (0.42) at −1.40 eV."]}, "run_times": {"this_property": ["Our DFT code, r²SCAN+rVV10 single point with density of states (8 atoms, 175 k-points, 1,300-point k-mesh for the density of states): 25 s on 16 vCPUs (AMD EPYC)."]}}